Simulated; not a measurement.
{"property": "formation energy and charge levels of a defect in a 2D semiconductor or insulator", "host": "monolayer ZrS₂ (1T)", "formula": "ZrS2", "defect": "an interstitial of H inside the layer", "symbol": "H_i", "series": ["Interstitials in monolayer ZrS₂, with what is put in changing", "Monolayers with H as an interstitial, with the host changing"], "method": "Plane-wave PAW DFT in our DFT code, on a free-standing monolayer that repeats only in its plane, with no symmetry and no vibrations. r²SCAN+rVV10 made 71 rough relaxations in a cell of 36 sites at one k-point, from different sites, remade bonds, random moves and net spins, and from the lowest neutral shapes among 120 relaxations in the learned potential PET-MAD and in another. r²SCAN+rVV10 relaxed the lowest few at each charge in the main cell of 108 sites at Γ, and HSE06, which has no dispersion here, relaxed the lowest few of those, and each charge's shape at the next. r²SCAN+rVV10 also tried HSE06's lowest. rev-vdW-DF2 relaxed only r²SCAN+rVV10's lowest, or failing that HSE06's. Each of these three functionals has its own lattice, which is held. Forces were brought under 0.025 eV/Å. The charges from −2 to +2 were tried. The screened hybrid is a single point on HSE06's structure. It is r²SCAN with a share of exact exchange that follows the sheet's calculated screening, from 9% at short range to 100% at long range. Spin–orbit coupling is only in the values that name it, which are single points with any moment along the normal. Each listed charge's lowest state in the main cell was tested by our DFT code's search for lower electronic states. A charged cell is corrected to a lone defect by our own form of the dielectric-slab correction (after Komsa and others, Phys. Rev. X 4, 031044), with r²SCAN+rVV10's static polarisabilities and the far atoms' potentials. VASP 6.6.1 repeated r²SCAN+rVV10's structures as single points.", "lab_check_and_known_error": "This kind missed its lab check for levels, sites and ionisation energies, and passed it for the type of doping. The levels were measured by tunnelling in Mo and W dichalcogenides on substrates, while these sheets are free, and are themselves uncertain by 0.1 to 0.35 eV. With spin–orbit shifts added, HSE06's one-electron levels missed 21 measured depths by 0.30 eV on average (14% of the gap, against a mark of 10%), mostly by being shallower, and ordered 87% of clearly different pairs rightly. Its charge transition levels missed 12 by 0.29 eV (15%), the screened hybrid's by 0.27 (14%), and both ordered only 55% rightly. HSE06 had the measured type of doping in 24 of 26 cases, and the site, shape or spin in 10 of 14, some of them measured on thicker crystals, and two hosts' ionisation energies missed by 3% on average. Before doubtful measurements were set aside those were 25 of 29, 10 of 15 and, for three hosts, 6%. No formation energy was checked against a measurement. In r²SCAN+rVV10, and mostly in Mo and W dichalcogenides, a cell about twice as large moved formation energies and levels by 0.02 eV on average (under 1% of the mean energy or gap), though a shallow carrier's can move by 0.2. In that functional VASP repeated 49 formation energies to 0.02 eV on average (0.7% of their mean size), and 99 levels to under 0.01 eV (0.3% of the gap). In 59 cases from across this kind, a search with three times the starts found an HSE06 state that was over 0.1 eV lower (4% of a typical gap) at 10 of 195 charges, by up to 0.85 eV, though at none in a Mo or W dichalcogenide.", "definitions": "A defect counts as named while its guests stay near their sites and no other atom leaves its own by most of a bond. Other defects of the same atoms, such as swaps, weren't searched in full. Charge transition levels are thermodynamic, between the lowest shapes and spins found at each charge, and include the weakly screened energy of charging a sheet in vacuum. Of the band gaps, only the screened hybrid's and G₀W₀'s have that energy too, so a level just beyond another method's edge (a negative depth) can be inside a free sheet's gap. The screened hybrid's depths can be a few tenths of an eV too large, as its gap is mostly wider than G₀W₀'s and lacks spin–orbit coupling. A substrate or a dielectric would narrow the gap, and make donors and acceptors shallower. A carrier spreads over the cell if its mean weight on the outer half of the atoms is over 60% of that on all. A charge that is only such a carrier isn't counted, and a method that doesn't hold a charge has no value for its levels. A defect that is positive at mid-gap acts as a donor, and one that is negative as an acceptor, while a neutral one may still be a deep trap. There two charges are given where a level lies within 0.1 eV, and a neutral defect's spread carrier counts as given up. The screening length is 2π times the in-plane polarisability. One-electron levels are Kohn–Sham eigenvalues above that method's valence band, aligned by the far atoms with no charge correction. They're among the ten bands on either side of the last filled one, less those that spread over the cell. Without spin or spin–orbit coupling each holds two electrons. HSE06's solid reservoirs have r²SCAN+rVV10's cells, which are scaled to its own minimum unless they hold layers, chains or molecules. In a limit that is rich in one of the host's elements, the monolayer sets the other's, and no further compound is considered. A method in which the monolayer is unstable against its elements has no such limits. Heights count from the bent sheet, and nearest atoms are in Å from the defect's middle, with z along the normal. Moments are Hirshfeld's. A small v is a vacancy.", "notes": ["In HSE06 and r²SCAN+rVV10 neutral H_i is metastable, since the same atoms are lower as another defect, which is described at the end. No barrier between them was calculated, and no other neutral value is of that form.", "At the charge +2, r²SCAN+rVV10 didn't hold a further hole at the defect.", "At the charge -2, r²SCAN+rVV10 didn't hold a further electron at the defect."], "host_values": {"lattice_constants_Å": {"HSE06": [3.678], "r²SCAN+rVV10": [3.678], "rev-vdW-DF2": [3.664]}, "bonds_in_HSE06_Å": {"Zr–S": [2.56]}, "band_gap_eV": {"HSE06": 2.05, "screened hybrid": 2.86, "r²SCAN+rVV10": 1.54, "rev-vdW-DF2": 1.14, "r²SCAN+rVV10 with spin–orbit coupling": 1.49, "G₀W₀ from r²SCAN, on HSE06's structure": 2.77}, "valence_band_from_the_vacuum_eV": {"HSE06": -7.11, "screened hybrid": -7.51, "r²SCAN+rVV10": -6.8, "rev-vdW-DF2": -6.59, "r²SCAN+rVV10 with spin–orbit coupling": -6.76}, "static_screening_length_in_r²SCAN+rVV10_Å": 122.3, "carriers_trapped_by_the_perfect_sheet": {"about": "In the same cells and methods, the sheet with no defect was searched for a pair of holes or of electrons that traps itself, from joined atoms and broken bonds, and in HSE06 for a single carrier, from a few distortions. A positive depth means that they are lower trapped than in the band, and a negative one that the state is metastable. No barrier to trapping was calculated, and none of this was checked against a measurement.", "states": [{"carriers": "two holes", "structure_in_HSE06": "Of the host's atoms, these have drawn together: S–S from 3.68 to 2.08 Å. Of the host's atoms, these have drawn apart: S–Zr from 2.56 to 3.67 Å (×2). The sheet bends by 0.3 Å across the cell.", "transition": "(+2/0)", "above_the_valence_band_eV": {"HSE06": -0.04, "screened hybrid": 0.24, "r²SCAN+rVV10": -0.44}}]}, "formation_energy_eV_per_formula_unit": {"HSE06": -5.29, "r²SCAN+rVV10": -5.19, "rev-vdW-DF2": -4.7}}, "formation_energy_when_neutral_eV": {"caution": "Some of these results are doubtful; see the notes after them.", "from H₂ gas": {"HSE06": 1.81, "r²SCAN+rVV10": 1.65, "rev-vdW-DF2": 1.5, "r²SCAN+rVV10 in VASP": 1.66}, "notes_on_the_results": {"caution": ["A carrier spreads over the cell, so this value depends on the cell's size. In r²SCAN+rVV10 it moves by +0.09 eV from Γ to the zone's boundary. At the charge 0 the same atoms were 0.9 eV lower as another defect, in HSE06, which isn't counted."]}}, "energy_released_as_the_free_neutral_atom_joins_the_sheet_eV": {"HSE06": 0.46, "r²SCAN+rVV10": 0.68, "rev-vdW-DF2": 0.93}, "charge_with_the_Fermi_level_at_mid_gap": {"HSE06": "+1", "screened hybrid": "+1", "r²SCAN+rVV10": "+1", "rev-vdW-DF2": "+1"}, "charges_stable_within_the_gap": {"HSE06": [1, -1], "screened hybrid": [1, -1]}, "charge_transition_levels": [{"transition": "(+1/0)", "caution": "Some of these results are doubtful; see the notes after them.", "from_the_vacuum_eV": {"HSE06": -5.32, "screened hybrid": -5.32, "r²SCAN+rVV10": -5.49, "rev-vdW-DF2": -5.68, "r²SCAN+rVV10 with spin–orbit coupling": -5.49, "r²SCAN+rVV10 in VASP": -5.5}, "above_the_valence_band_eV": {"HSE06": 1.79, "screened hybrid": 2.19, "r²SCAN+rVV10": 1.31, "rev-vdW-DF2": 0.92, "r²SCAN+rVV10 with spin–orbit coupling": 1.27}, "below_the_conduction_band_eV": {"HSE06": 0.26, "screened hybrid": 0.67, "r²SCAN+rVV10": 0.23, "rev-vdW-DF2": 0.22, "r²SCAN+rVV10 with spin–orbit coupling": 0.23}, "notes_on_the_results": {"caution": ["A carrier spreads over the cell, so this is a shallow, band-like level whose depth is mostly set by the cell's size, above all in the screened hybrid. In r²SCAN+rVV10 it moves by +0.08 eV from Γ to the zone's boundary. At the charge +1 the same atoms were 0.9 eV lower as another defect, in r²SCAN+rVV10's rough search, which isn't counted. At the charge 0 the same atoms were 0.9 eV lower as another defect, in HSE06, which isn't counted. In HSE06 the charge 0 is never the lowest (negative U)."]}}, {"transition": "(0/-1)", "caution": "Some of these results are doubtful; see the notes after them.", "from_the_vacuum_eV": {"HSE06": -6.2, "screened hybrid": -6.28, "r²SCAN+rVV10": -6.07, "rev-vdW-DF2": -6.11, "r²SCAN+rVV10 with spin–orbit coupling": -6.08, "r²SCAN+rVV10 in VASP": -6.09}, "above_the_valence_band_eV": {"HSE06": 0.91, "screened hybrid": 1.23, "r²SCAN+rVV10": 0.73, "rev-vdW-DF2": 0.48, "r²SCAN+rVV10 with spin–orbit coupling": 0.68}, "below_the_conduction_band_eV": {"HSE06": 1.15, "screened hybrid": 1.63, "r²SCAN+rVV10": 0.81, "rev-vdW-DF2": 0.65, "r²SCAN+rVV10 with spin–orbit coupling": 0.81}, "notes_on_the_results": {"caution": ["A carrier spreads over the cell at one of the two charges, so this value depends on the cell's size. In r²SCAN+rVV10 it moves by -0.05 eV from Γ to the zone's boundary. At the charge 0 the same atoms were 0.9 eV lower as another defect, in HSE06, which isn't counted. In HSE06 the charge 0 is never the lowest (negative U)."]}}, {"transition": "(+1/-1)", "caution": "Some of these results are doubtful; see the notes after them.", "from_the_vacuum_eV": {"HSE06": -5.76, "screened hybrid": -5.8, "r²SCAN+rVV10": -5.78, "rev-vdW-DF2": -5.89, "r²SCAN+rVV10 with spin–orbit coupling": -5.78, "r²SCAN+rVV10 in VASP": -5.79}, "above_the_valence_band_eV": {"HSE06": 1.35, "screened hybrid": 1.71, "r²SCAN+rVV10": 1.02, "rev-vdW-DF2": 0.7, "r²SCAN+rVV10 with spin–orbit coupling": 0.97}, "below_the_conduction_band_eV": {"HSE06": 0.71, "screened hybrid": 1.15, "r²SCAN+rVV10": 0.52, "rev-vdW-DF2": 0.44, "r²SCAN+rVV10 with spin–orbit coupling": 0.52}, "notes_on_the_results": {"caution": ["At the charge +1 the same atoms were 0.9 eV lower as another defect, in r²SCAN+rVV10's rough search, which isn't counted."]}}], "agreement_of_the_methods": "HSE06, r²SCAN+rVV10 and rev-vdW-DF2 agree on the sign of the formation energy from the elements, and span 0.31 eV, or 17% of the largest. HSE06, screened hybrid, r²SCAN+rVV10 and rev-vdW-DF2 agree on its charge at mid-gap. From the vacuum, the 4 functionals' (+1/0) levels span 0.36 eV, or 18% of HSE06's gap. From the vacuum, the 4 functionals' (0/-1) levels span 0.21 eV, or 10% of HSE06's gap. From the vacuum, the 4 functionals' (+1/-1) levels span 0.13 eV, or 6% of HSE06's gap.", "states": [{"charge": 1, "method": "HSE06", "net_spin_μB": 0, "structure": "One H lies 0.10 Å from the sheet's middle plane, in line with a site of S along the normal, with 1 S at 1.37 Å and 3 Zr at 2.32 Å.", "Bader_charges_e": ["H -0.13"], "one_electron_levels_in_the_gap_eV": {"HSE06": [], "r²SCAN+rVV10 with spin–orbit coupling": []}, "charge_correction_eV": 0.45, "nearest_atoms": ["H 0.00 0.00 -0.07", "S 0.00 0.01 -1.44", "Zr -2.00 -1.15 0.10", "Zr 2.01 -1.15 0.09", "Zr 0.01 2.32 0.09", "S 0.01 -2.08 1.44", "S -1.81 1.05 1.44", "S 1.82 1.05 1.43", "S -1.84 -3.17 -1.39", "S -3.68 0.00 -1.39", "S 1.85 -3.18 -1.40", "S -1.83 3.20 -1.39", "S 3.69 0.00 -1.40", "S 1.84 3.20 -1.40"]}, {"charge": 0, "method": "HSE06", "net_spin_μB": 1, "structure": "One H lies 0.12 Å from the sheet's middle plane, in line with a site of S along the normal, with 1 S at 1.38 Å and 3 Zr at 2.32 Å.", "Bader_charges_e": ["H -0.13"], "electrons_spread_over_the_cell": 1, "one_electron_levels_in_the_gap_eV": {"HSE06": [], "r²SCAN+rVV10 with spin–orbit coupling": []}, "nearest_atoms": ["H 0.00 0.00 -0.09", "S 0.00 0.00 -1.47", "Zr 0.00 2.31 0.08", "Zr 2.00 -1.15 0.08", "Zr -2.00 -1.16 0.08", "S 0.00 -2.09 1.43", "S 1.82 1.05 1.43", "S -1.81 1.05 1.43", "S -1.85 -3.19 -1.40", "S -3.68 -0.01 -1.40", "S 1.85 -3.19 -1.41", "S -1.84 3.20 -1.40", "S 1.84 3.20 -1.41", "S 3.69 -0.01 -1.41"], "next_states_found": [{"higher_by_eV": {"HSE06": 0.68}, "net_spin_μB": 1, "structure": "One H lies 0.87 Å from the sheet's middle plane, in line with a site of S on the sheet's far side along the normal, with 3 Zr at 2.06 Å. The sheet bends by 0.2 Å across the cell."}]}, {"charge": -1, "method": "HSE06", "net_spin_μB": 0, "structure": "One H lies 0.85 Å from the sheet's middle plane, in line with a site of S on the sheet's far side along the normal, with 3 Zr at 2.06 Å. The sheet bends by 0.2 Å across the cell.", "Bader_charges_e": ["H -0.46"], "one_electron_levels_in_the_gap_eV": {"HSE06": [], "r²SCAN+rVV10 with spin–orbit coupling": []}, "charge_correction_eV": 0.43, "nearest_atoms": ["H 0.00 0.00 -1.00", "Zr 1.68 0.97 -0.31", "Zr -1.68 0.97 -0.32", "Zr 0.00 -1.94 -0.31", "S 0.00 0.00 1.41", "S 2.04 -1.18 -1.66", "S 0.00 2.36 -1.66", "S -2.04 -1.18 -1.66"]}], "lowest_neutral_shapes_of_the_search": [{"method": "r²SCAN+rVV10, roughly, in the small cell", "above_the_lowest_eV": 0.0, "net_spin_μB": 1, "structure": "One H lies 0.13 Å from the sheet's middle plane, in line with a site of S along the normal, with 1 S at 1.37 Å and 3 Zr at 2.24, 2.33 and 2.39 Å."}, {"method": "r²SCAN+rVV10, roughly, in the small cell", "above_the_lowest_eV": 0.01, "net_spin_μB": 1, "structure": "One H lies 0.10 Å from the sheet's middle plane, in line with a site of S along the normal, with 1 S at 1.48 Å and 3 Zr at 2.17 (×2) and 2.19 Å."}, {"method": "r²SCAN+rVV10, roughly, in the small cell", "above_the_lowest_eV": 0.04, "net_spin_μB": 1, "structure": "One H lies 0.68 Å from the sheet's middle plane, in line with a site of S on the sheet's far side along the normal, with 3 Zr at 2.15 (×2) and 2.18 Å."}], "the_same_neutral_atoms_as_another_defect": {"lower_by_eV": {"HSE06": 0.93, "r²SCAN+rVV10": 0.9}, "method": "HSE06", "net_spin_μB": 1, "structure": "One H lies 1.29 Å beyond the sheet's outer plane of atoms, in line with a site of S along the normal, with 1 S at 1.34 Å."}, "run_times": ["r²SCAN+rVV10 single point in our DFT code (36 atoms): 11 s on 4 vCPUs (AMD EPYC).", "r²SCAN+rVV10 rough relaxations of the search, up to eight in turn, in our DFT code, 15 runs (37 atoms): 44 to 924 s each on 4 vCPUs (AMD EPYC, Intel Xeon).", "relaxations with a learned potential, and not DFT (37 atoms): 21 s on one shared H100.", "relaxations with the learned potential PET-MAD, and not DFT (37 atoms): 87 s on 16 vCPUs (Intel Xeon).", "r²SCAN+rVV10 single point in our DFT code, 5 runs (108 to 109 atoms): 37 to 73 s each on 16 vCPUs (AMD EPYC).", "r²SCAN+rVV10 relaxation in our DFT code, 10 runs (109 atoms): 58 to 221 s each on 16 vCPUs (AMD EPYC, Intel Xeon).", "HSE06 single point in our DFT code (108 atoms): 15 s on one H200.", "HSE06 relaxation in our DFT code, 3 runs (109 atoms): 13 to 21 s each on one H100.", "HSE06 relaxation in our DFT code, 2 runs (109 atoms): 17 to 41 s each on one H200.", "r²SCAN+rVV10 search for a lower electronic state in our DFT code, 4 runs (109 atoms): 131 to 188 s each on 16 vCPUs (AMD EPYC).", "HSE06 search for a lower electronic state in our DFT code, 4 runs (109 atoms): 34 to 44 s each on one H200.", "HSE06 relaxation in our DFT code, 2 runs (109 atoms): 160 to 567 s each on 16 vCPUs (AMD EPYC).", "screened hybrid single point in our DFT code (108 atoms): 37 s on one H200.", "screened hybrid single point with a search for a lower electronic state in our DFT code, 2 runs (109 atoms): 45 to 59 s each on one H200.", "rev-vdW-DF2 single point in our DFT code (108 atoms): 35 s on 16 vCPUs (AMD EPYC).", "rev-vdW-DF2 relaxation with a search for a lower electronic state in our DFT code, 3 runs (109 atoms): 62 to 145 s each on 16 vCPUs (AMD EPYC).", "r²SCAN+rVV10 spin–orbit single point in our DFT code (108 atoms): 15 s on one H200.", "r²SCAN+rVV10 spin–orbit single point with a search for a lower electronic state in our DFT code, 2 runs (109 atoms): 22 to 23 s each on one H200.", "screened hybrid single point with a search for a lower electronic state in our DFT code (109 atoms): 135 s on one H100.", "r²SCAN+rVV10 spin–orbit single point with a search for a lower electronic state in our DFT code (109 atoms): 36 s on one H100."]}